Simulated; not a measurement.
{"formula": "Ca3TiTa3N8", "space_group": "R-3m", "property": "plasma frequency and Fermi velocity", "method": {"name": "r²SCAN", "program": "The DFT code and BoltzTraP2 26.3.1", "known_error": "In our tests on 28 metals, its plasma frequencies missed the measured ones by 13% in the median and were mostly too high, most of all in the magnets Fe and FeSn, at 1.7 and 2.6 times the measured."}, "notes": ["BoltzTraP2 interpolated the bands from 146 irreducible k-points. The sums over the Fermi surface are at 300 K, without spin–orbit coupling. The plasma frequency is Drude's, unscreened. All electrons are taken to have one mean free path λ, which isn't calculated. Correlations that make electrons heavier are left out."], "values": {"plasma_frequency_eV": 3.08, "rms_fermi_velocity_1e5_m_per_s": 5.44, "resistivity_times_mean_free_path_1e-16_ohm_m2": 28.3, "lowest_plasma_frequency_eV": 2.85, "highest_plasma_frequency_eV": 3.19, "resistivity_times_mean_free_path_along_best_axis_1e-16_ohm_m2": 27.1, "resistivity_times_mean_free_path_along_worst_axis_1e-16_ohm_m2": 30.9}, "structure": {"cell": {"a": 6.22, "c": 16.745}, "sites": [["Ca", "9d", 0.5, 0, 0.5], ["Ti", "3a", 0, 0, 0], ["Ta", "9e", 0.5, 0, 0], ["N", "6c", 0, 0, 0.2622], ["N", "18h", 0.1657, 0.8343, 0.0657]], "relaxed_in": "r²SCAN", "starting_structure": "a calculated one from the Alexandria database"}, "ground_state": {"method": "r²SCAN", "program": "dft", "energy_above_hull_meV_per_atom": 41, "magnetic_order": "none"}, "notes_on_the_results": {"notes": ["The plasma frequency is 3.19 eV in the ab plane and 2.85 along c, with a root mean square of 3.08. On their own k-mesh, these sums have 0.15 states per eV and atom at the Fermi level.", "The resistivity times λ is 27.1 × 10⁻¹⁶ Ω m² in the ab plane and 30.9 along c, with a harmonic mean of 28.3."]}, "run_times": {"this_property": ["r²SCAN single point with band energies, 3 runs (15 atoms, 320 k-points): from 8 s (bands at 49 k-points) to 20 s (bands at 320 k-points) on 16 vCPUs (AMD EPYC), summing to 44 s.", "BoltzTraP2, band interpolation and Boltzmann transport, 2 runs (15 atoms, 3 bands): 4 s (49 irreducible k-points) and 4 s (146 irreducible k-points) on 4 vCPUs (AMD EPYC).", "Together these used 12 vCPU-minutes."]}}